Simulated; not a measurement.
{"formula": "FeNi3", "space_group": "P6_3/mmc", "property": "Raman spectrum", "method": {"name": "harmonic modes at Γ, from force constants by displacements in r²SCAN", "program": "The DFT code, with our own scripts for the modes and their symmetries", "known_error": "In our tests on 8 metals, half of 23 measured Raman lines were met within 2.1%, but three were 13 to 15% off."}, "notes": ["The lines' areas aren't calculated.", "Scattering by magnons is left out.", "The k-points can move a metal's low modes far: in our tests a denser mesh raised one by half in one metal, and made a large imaginary one real in another.", "The remaining notes are on the crystal's structure and ground state.", "r²SCAN puts the magnetic metals Cr, Fe and Co too low in energy beside many of their compounds, so one that has been made can seem unstable, most of all where that element is among its competing phases.", "r²SCAN can give a metal moments that are too large, or that the real one lacks, and can choose the wrong order."], "caution": "Some of these results are doubtful; see the notes after them.", "structure": {"cell": {"a": 4.977, "c": 4.04}, "sites": [["Fe", "2c", "1/3", "2/3", 0.25], ["Ni", "6h", 0.8352, 0.6704, 0.25]], "relaxed_in": "r²SCAN", "starting_structure": "a calculated one from the Alexandria database"}, "values": {"lines_allowed_by_symmetry": 5, "strongest_line_cm-1": null, "strongest_line_percent_of_area": null, "strongest_line_efficiency_1e-9_per_cm_per_sr": null, "total_efficiency_1e-9_per_cm_per_sr": null, "lines": [{"frequency_cm-1": 143, "symmetry": "E2g", "kinetic_energy_and_motion": "Fe 60%, Ni 40%"}, {"frequency_cm-1": 164, "symmetry": "E2g", "kinetic_energy_and_motion": "Ni 92%"}, {"frequency_cm-1": 180, "symmetry": "E1g", "kinetic_energy_and_motion": "Ni 100%"}, {"frequency_cm-1": 285, "symmetry": "E2g", "kinetic_energy_and_motion": "Ni 68%, Fe 32%"}, {"frequency_cm-1": 296, "symmetry": "A1g", "kinetic_energy_and_motion": "Ni 100%"}], "optical_modes_by_where_symmetry_allows_them": {"Raman": "A1g + E1g + 3E2g", "infrared": "A2u + 2E1u", "neither Raman nor infrared": "A2g + 2B1g + B1u + B2u + E2u"}}, "ground_state": {"method": "r²SCAN", "program": "dft", "energy_above_hull_meV_per_atom": 21, "magnetic_order": "ferromagnetic"}, "notes_on_the_results": {"notes": ["In r²SCAN the crystal has no gap, so any laser would be in resonance.", "A separate calculation of its harmonic spectrum, by frozen waves, found no imaginary mode at its own wavevectors.", "The remaining notes are on the crystal's structure and ground state.", "The crystal lies 21 meV per atom above another structure of this formula, a measured one (COD 9013941) in space group Pm-3m."]}, "run_times": {"this_property": ["r²SCAN finite-difference Γ-point phonons with their ground state (8 atoms, 1,200 k-points, spin-polarised): 5.0 min on 16 vCPUs (AMD EPYC)."]}}